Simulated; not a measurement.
{"formula": "Li2AgUSe4", "space_group": "P2/m", "property": "plasma frequency and Fermi velocity", "method": {"name": "r²SCAN", "program": "The DFT code and BoltzTraP2 26.3.1", "known_error": "In our tests on 28 metals, its plasma frequencies missed the measured ones by 13% in the median and were mostly too high, most of all in the magnets Fe and FeSn, at 1.7 and 2.6 times the measured."}, "notes": ["BoltzTraP2 interpolated the bands from 432 irreducible k-points. The sums over the Fermi surface are at 300 K, without spin–orbit coupling. The plasma frequency is Drude's, unscreened. All electrons are taken to have one mean free path λ, which isn't calculated. Correlations that make electrons heavier are left out.", "In reality an actinide's 5f bands are much changed by spin–orbit coupling and by correlation, which are left out, so these figures are only a rough guide wherever those bands reach the Fermi level.", "These are the figures of the magnetic order that is given, and can change much with that order.", "The remaining notes are on the crystal's structure and ground state.", "A partly filled 5f shell has several states in r²SCAN, and a calculation can end in one that is up to 0.1 eV per atom above the lowest, with another gap and another ranking of the magnetic orders.", "The ground state's moments on uranium are the spins alone, without the orbital moments that spin–orbit coupling brings. The real moments on uranium, and their order, may be quite different, or they may vanish.", "r²SCAN puts the filled 5f levels of uranium too high and the empty ones too low, which can close a gap.", "r²SCAN can give a metal moments that are too large, or that the real one lacks, and can choose the wrong order."], "caution": "The crystal's structure or ground state is in some doubt; see the notes after the results.", "values": {"plasma_frequency_eV": 1.72, "rms_fermi_velocity_1e5_m_per_s": 2.46, "resistivity_times_mean_free_path_1e-16_ohm_m2": 44.5, "lowest_plasma_frequency_eV": 1.16, "highest_plasma_frequency_eV": 2.08, "resistivity_times_mean_free_path_along_best_axis_1e-16_ohm_m2": 34.6, "resistivity_times_mean_free_path_along_worst_axis_1e-16_ohm_m2": 92.5}, "structure": {"cell": {"a": 6.576, "b": 4.106, "c": 6.86, "beta": 107.55}, "sites": [["Li", "1a", 0, 0, 0], ["Li", "1e", 0.5, 0.5, 0], ["Ag", "1f", 0, 0.5, 0.5], ["U", "1g", 0.5, 0, 0.5], ["Se", "2m", 0.2586, 0, 0.7581], ["Se", "2n", 0.2531, 0.5, 0.2519]], "relaxed_in": "r²SCAN", "starting_structure": "a calculated one from the Alexandria database"}, "ground_state": {"method": "r²SCAN", "program": "dft", "energy_above_hull_meV_per_atom": 35, "magnetic_order": "antiferromagnetic", "kind_of_order_is_decided_in_this_method": false}, "notes_on_the_results": {"notes": ["The plasma frequency is 2.08 eV at 8° from a, 1.80 along b and 1.16 at 8° from the normal to the ab plane, with a root mean square of 1.72. On their own k-mesh, these sums have 0.42 states per eV and atom at the Fermi level.", "The resistivity times λ is 34.6 × 10⁻¹⁶ Ω m² at 8° from a, 36.0 along b and 92.5 at 8° from the normal to the ab plane, with a harmonic mean of 44.5.", "The remaining notes are on the crystal's structure and ground state.", "The magnetic order is undecided, since the lowest states are too close to rank with confidence."]}, "run_times": {"this_property": ["r²SCAN single point with band energies, 5 runs (16 atoms, 240 k-points, spin-polarised): from 2.2 min (bands at 170 k-points) to 3.6 min (bands at 320 k-points) on 16 vCPUs (Intel Xeon), summing to 15 min.", "BoltzTraP2, band interpolation and Boltzmann transport, 3 runs (16 atoms, 10 bands): from 3 s (170 irreducible k-points) to 5 s (432 irreducible k-points) on 4 vCPUs (Intel Xeon), summing to 12 s.", "Together these used 4.0 vCPU-hours."]}}